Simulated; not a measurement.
{"material": "amorphous SiO₂/largely crystalline HfO₂ with an oxide layer of 50% Cs and 50% Hg", "family": "dipole layers between amorphous silica and largely crystalline hafnia", "design": {"dopant": "Hg", "codopant": "Cs", "share": 50}, "added_cations_1e14_per_cm2": {"Cs": 3.63, "Hg": 3.63}, "method": "Learned potentials made this structure. NEP89 quenched the two films, and PET-MAD relaxed them, and then, with every mass set to 25 u, melted the middle of the stack at 5000 K, held it at 3200 K for 4.5 ps, cooled it to 1400 K in 9 ps and then to 100 K, and relaxed it. r²SCAN at 500 eV (PAW, Γ point, dipole correction) then relaxed it for up to 12 steps, towards 0.12 eV/Å. Atoms tagged 0 stayed where the potentials put them, and those tagged 2 moved as one body. The undoped stacks' and crystalline oxides' values were calculated beforehand in the DFT code, with the same PAW files. A threshold shift is the vacuum step of a blank, which is the same stack with a layer of HfO₂, less this stack's.", "check_against_measurements": "This method missed its check: for six elements, differences between mean shifts were 0.32 V off, where 0.25 was allowed and predicting no change gives 0.44. That supports a large change's direction, and not its size. The other quantities are unchecked. No measured shift was compared for Cs. No measured shift was compared for Hg.", "limits": "There is no silicon channel, gate metal or fixed charge, and the layer was put at the interface by hand. The potentials have no explicit long-range electrostatics. PET-MAD's energies favour large dipoles more than r²SCAN's do, so it probably exaggerates differences between layers. The slab's free faces can set its gap. The melt's height is fixed by an assumed volume for each oxide, which the added thickness mostly repeats.", "note": "This is one small glass. Its step scatters from glass to glass by 0.6 to 1.2 V, depending on the layer, so only the mean of many is a prediction. A state's shares are as the DFT code divides it among the atoms, and another division would give other shares.", "zero_of_the_shifts": "The blank only adds HfO₂ to HfO₂, which should shift nothing, yet its vacuum step lies 0.26 ± 0.05 V from that of the stack with no layer, for an unknown cause. So the zero of these shifts is unsure by about that much, and those from the blank were mostly more negative than the measured ones.", "threshold_shift_of_all_cells_V": {"mean": -1.656, "standard_error": 0.107, "cells": 99, "mean_from_the_stack_with_no_layer": -1.392}, "r2SCAN": {"vacuum_step_hafnia_less_silica_eV": 0.108, "slab_gap_eV": 0.378, "highest_filled_state_shares": {"O": 0.81, "Si": 0.0, "Hf": 0.05, "Hg": 0.14, "Cs": 0.0}, "lowest_empty_state_shares": {"O": 0.46, "Si": 0.04, "Hf": 0.0, "Hg": 0.49, "Cs": 0.01}, "threshold_shift_V": -1.253, "largest_force_left_eV_per_angstrom": 0.615, "dopants": {"Cs": {"effective_coordination_number": 5.91, "oxygen_bond_angstrom": 3.163, "share_of_its_oxygens_on_Si": 0.64, "share_of_its_oxygens_on_Hf": 0.45}, "Hg": {"effective_coordination_number": 3.38, "oxygen_bond_angstrom": 2.172, "share_of_its_oxygens_on_Si": 0.31, "share_of_its_oxygens_on_Hf": 0.69}}, "Si_O_Si_bridges": 43, "oxygens_on_one_Si": 10, "O_O_bonds": 0}, "structure_from_the_learned_potentials": {"cell_angstrom": [10.5, 10.5, 30.0], "elements": "O O O O O O O O O Si O O Si Si O Si Si Si O O O O O O O Si O O O O O Si O O O O O O O O O O Si Si Si O Si O O O Si O O O Si Si O O Si Si Si O Si O Si Si O O Si O Si Si O Hf O O Hf Hf Hf O O Hf Hf O O O O Hf O O O O Hf Hf Hf Hf Hf O O O O Hf Hf O O O Hf O Hf O O O Hf Hf O O Hf O O Hf O Hf O O O Hf Hf O O O O O O Hf O O O O O O O O O O O Hg Hg Cs Cs Cs Hg Cs O O O O O Hg", "tags": "01101110110101000101001000100111001000011100110111111101000100000100111121112212122111121122111111222112222212221121222222121221111122122212111111111111111111", "positions_angstrom": [[2.528, 2.356, 7.959], [2.766, 8.113, 10.885], [9.471, 0.558, 10.562], [9.384, 2.866, 5.686], [3.226, 3.161, 11.861], [8.314, 4.129, 12.413], [10.23, 8.675, 13.451], [5.701, 1.542, 8.344], [5.125, 1.819, 10.853], [2.815, 6.788, 9.882], [9.777, 0.232, 5.955], [2.224, 5.411, 10.582], [1.121, 2.605, 8.733], [1.596, 5.919, 17.447], [4.651, 5.591, 5.416], [5.046, 5.304, 8.57], [5.757, 1.38, 6.731], [10.238, 9.827, 9.837], [10.267, 6.33, 7.771], [7.726, 0.89, 12.462], [6.161, 8.542, 8.073], [0.676, 4.146, 8.576], [5.716, 6.827, 13.139], [8.3, 8.687, 6.404], [2.06, 7.514, 8.557], [2.782, 2.344, 6.34], [3.074, 0.341, 11.524], [6.246, 7.569, 5.63], [6.214, 5.723, 7.538], [9.998, 8.511, 10.744], [1.377, 10.073, 9.723], [8.656, 5.379, 11.463], [2.756, 3.814, 5.652], [6.211, 10.37, 6.257], [7.516, 2.279, 10.108], [10.495, 1.789, 7.891], [9.468, 9.701, 8.41], [2.093, 6.323, 6.247], [4.251, 1.66, 6.118], [4.211, 9.755, 9.421], [1.339, 2.626, 10.333], [7.227, 6.075, 11.094], [6.706, 8.83, 6.577], [8.045, 3.649, 6.272], [2.867, 9.702, 10.368], [4.411, 1.472, 13.487], [3.29, 5.213, 6.235], [7.824, 8.308, 12.328], [0.374, 4.991, 17.018], [4.377, 6.45, 9.514], [3.968, 1.694, 11.971], [5.583, 4.019, 9.398], [6.954, 10.268, 10.008], [9.605, 6.428, 12.255], [1.117, 7.121, 7.285], [7.868, 0.857, 10.883], [1.428, 1.684, 5.691], [7.371, 4.934, 5.444], [9.78, 4.975, 8.538], [1.853, 3.89, 11.33], [6.162, 5.963, 5.933], [6.855, 2.518, 6.296], [9.676, 9.382, 6.839], [8.59, 4.231, 7.712], [10.389, 1.69, 6.259], [5.788, 9.231, 9.55], [3.717, 4.89, 7.765], [0.492, 8.458, 6.594], [6.567, 7.352, 11.871], [9.334, 5.093, 10.046], [5.974, 2.466, 9.654], [9.452, 8.06, 12.24], [3.5, 9.219, 24.584], [10.3, 4.212, 18.932], [8.727, 5.612, 18.869], [5.384, 8.674, 18.633], [1.75, 2.818, 24.154], [1.751, 8.067, 24.151], [7.033, 4.45, 19.307], [7.002, 6.778, 24.52], [5.323, 3.285, 18.832], [3.5, 5.403, 23.053], [5.251, 8.066, 24.152], [7.012, 2.928, 20.67], [10.396, 2.987, 20.608], [0.191, 8.072, 20.104], [8.516, 0.564, 18.806], [0.004, 0.153, 23.053], [10.426, 0.444, 20.882], [6.994, 0.419, 20.92], [10.498, 3.968, 24.577], [5.249, 9.533, 22.764], [1.441, 1.617, 20.114], [3.803, 4.642, 19.05], [1.684, 6.801, 20.576], [3.712, 9.767, 19.229], [9.196, 1.572, 16.964], [3.562, 0.362, 20.883], [0.001, 6.779, 24.52], [3.502, 1.528, 24.526], [1.751, 4.282, 22.762], [7.091, 9.641, 19.274], [5.176, 1.892, 20.374], [8.753, 9.537, 22.76], [1.753, 1.556, 22.572], [8.754, 6.808, 22.566], [8.75, 2.816, 24.147], [0.002, 9.22, 24.578], [8.721, 1.734, 20.446], [6.998, 3.967, 24.573], [5.247, 1.554, 22.566], [7.002, 1.527, 24.517], [8.831, 7.027, 20.339], [0.15, 9.058, 18.216], [5.25, 6.805, 22.568], [10.132, 10.289, 16.78], [5.249, 2.817, 24.147], [8.75, 4.285, 22.759], [8.756, 1.557, 22.564], [0.0, 5.402, 23.052], [1.753, 6.804, 22.568], [7.001, 0.151, 23.051], [3.077, 8.105, 20.06], [3.501, 3.97, 24.579], [7.344, 8.331, 20.733], [7.0, 5.402, 23.052], [3.501, 0.152, 23.057], [10.418, 5.639, 20.924], [5.309, 0.58, 18.922], [1.819, 10.361, 18.748], [3.202, 2.802, 20.016], [3.443, 5.512, 20.884], [1.754, 9.531, 22.76], [8.752, 8.069, 24.148], [7.222, 5.596, 20.937], [3.5, 6.777, 24.524], [0.001, 1.528, 24.523], [5.248, 4.284, 22.757], [8.704, 8.428, 18.556], [7.001, 9.218, 24.577], [5.484, 5.698, 18.813], [10.211, 2.57, 15.56], [8.591, 3.104, 18.527], [1.263, 7.522, 17.418], [1.657, 5.408, 19.076], [6.545, 2.034, 14.068], [6.039, 4.669, 13.57], [7.696, 8.905, 15.214], [1.976, 6.754, 13.683], [0.543, 0.752, 13.172], [5.307, 7.252, 20.43], [2.703, 2.542, 15.87], [7.611, 1.332, 15.926], [0.742, 2.408, 18.369], [5.727, 8.203, 10.794], [0.901, 4.139, 12.554], [3.093, 5.356, 17.15], [9.441, 3.516, 13.985]]}, "structure_after_r2SCAN": {"cell_angstrom": [10.5, 10.5, 30.0], "elements": "O O O O O O O O O Si O O Si Si O Si Si Si O O O O O O O Si O O O O O Si O O O O O O O O O O Si Si Si O Si O O O Si O O O Si Si O O Si Si Si O Si O Si Si O O Si O Si Si O Hf O O Hf Hf Hf O O Hf Hf O O O O Hf O O O O Hf Hf Hf Hf Hf O O O O Hf Hf O O O Hf O Hf O O O Hf Hf O O Hf O O Hf O Hf O O O Hf Hf O O O O O O Hf O O O O O O O O O O O Hg Hg Cs Cs Cs Hg Cs O O O O O Hg", "tags": "01101110110101000101001000100111001000011100110111111101000100000100111121112212122111121122111111222112222212221121222222121221111122122212111111111111111111", "positions_angstrom": [[2.528, 2.356, 7.959], [2.783, 8.163, 10.864], [9.451, 0.603, 10.568], [9.384, 2.866, 5.686], [3.332, 3.293, 11.786], [7.861, 4.309, 12.244], [10.007, 8.706, 13.483], [5.701, 1.542, 8.344], [5.152, 1.869, 10.823], [2.834, 6.834, 9.872], [9.777, 0.232, 5.955], [2.234, 5.46, 10.553], [1.121, 2.605, 8.733], [1.344, 6.777, 17.095], [4.651, 5.591, 5.416], [5.046, 5.304, 8.57], [5.757, 1.38, 6.731], [10.169, 9.833, 9.87], [10.267, 6.33, 7.771], [7.595, 0.955, 12.423], [6.161, 8.542, 8.073], [0.676, 4.146, 8.576], [5.434, 6.536, 12.705], [8.3, 8.687, 6.404], [2.06, 7.514, 8.557], [2.782, 2.344, 6.34], [3.059, 0.407, 11.505], [6.246, 7.569, 5.63], [6.214, 5.723, 7.538], [9.802, 8.542, 10.78], [1.314, 10.06, 9.775], [8.467, 5.502, 11.301], [2.756, 3.814, 5.652], [6.211, 10.37, 6.257], [7.545, 2.313, 10.059], [10.495, 1.789, 7.891], [9.468, 9.701, 8.41], [2.093, 6.323, 6.247], [4.251, 1.66, 6.118], [4.148, 9.858, 9.346], [1.422, 2.646, 10.327], [7.175, 6.302, 10.709], [6.706, 8.83, 6.577], [8.045, 3.649, 6.272], [2.834, 9.744, 10.341], [4.449, 1.614, 13.4], [3.29, 5.213, 6.235], [7.59, 8.245, 12.405], [0.095, 5.864, 16.701], [4.398, 6.455, 9.526], [3.952, 1.738, 11.873], [5.59, 4.044, 9.446], [6.941, 10.314, 9.951], [9.402, 6.442, 12.223], [1.117, 7.121, 7.285], [7.846, 0.885, 10.874], [1.428, 1.684, 5.691], [7.371, 4.934, 5.444], [9.78, 4.975, 8.538], [1.861, 3.964, 11.279], [6.162, 5.963, 5.933], [6.855, 2.518, 6.296], [9.676, 9.382, 6.839], [8.59, 4.231, 7.712], [10.389, 1.69, 6.259], [5.735, 9.328, 9.487], [3.717, 4.89, 7.765], [0.492, 8.458, 6.594], [6.403, 7.376, 11.692], [9.337, 5.043, 10.053], [6.016, 2.48, 9.609], [9.244, 8.088, 12.275], [3.28, 10.108, 24.195], [10.045, 5.191, 18.679], [8.492, 6.553, 18.482], [5.202, 9.6, 18.181], [1.531, 3.708, 23.765], [1.532, 8.957, 23.763], [6.803, 5.367, 18.935], [6.783, 7.667, 24.132], [5.107, 4.193, 18.47], [3.28, 6.293, 22.665], [5.031, 8.956, 23.764], [6.792, 3.848, 20.3], [10.224, 3.872, 20.26], [-0.022, 8.971, 19.824], [8.316, 1.475, 18.435], [-0.215, 1.043, 22.664], [10.211, 1.306, 20.469], [6.762, 1.346, 20.522], [10.279, 4.858, 24.189], [5.03, 10.423, 22.376], [1.245, 2.483, 19.821], [3.588, 5.553, 18.662], [1.489, 7.683, 20.204], [3.53, 10.666, 18.839], [9.28, 2.45, 16.81], [3.335, 1.27, 20.488], [-0.218, 7.669, 24.131], [3.283, 2.418, 24.138], [1.532, 5.172, 22.373], [6.878, 10.556, 18.905], [4.972, 2.797, 20.004], [8.534, 10.427, 22.372], [1.534, 2.445, 22.183], [8.535, 7.698, 22.177], [8.531, 3.706, 23.758], [-0.218, 10.11, 24.189], [8.497, 2.655, 20.095], [6.778, 4.856, 24.184], [5.028, 2.444, 22.177], [6.782, 2.417, 24.128], [8.593, 7.952, 19.992], [0.019, 9.94, 17.988], [5.031, 7.695, 22.18], [10.029, 11.123, 16.479], [5.03, 3.706, 23.758], [8.531, 5.175, 22.37], [8.537, 2.447, 22.176], [-0.219, 6.292, 22.663], [1.534, 7.694, 22.18], [6.782, 1.04, 22.662], [2.814, 8.999, 19.587], [3.281, 4.859, 24.191], [7.106, 9.256, 20.356], [6.78, 6.292, 22.663], [3.281, 1.041, 22.669], [10.198, 6.505, 20.49], [5.099, 1.514, 18.529], [1.663, 11.298, 18.365], [2.95, 3.706, 19.566], [3.231, 6.409, 20.488], [1.534, 10.421, 22.371], [8.533, 8.959, 23.76], [6.995, 6.516, 20.543], [3.281, 7.667, 24.135], [-0.218, 2.417, 24.135], [5.029, 5.173, 22.369], [8.54, 9.35, 18.226], [6.782, 10.108, 24.188], [5.258, 6.612, 18.385], [10.297, 3.244, 15.242], [8.393, 4.027, 18.215], [1.018, 8.386, 17.1], [1.459, 6.276, 18.7], [6.275, 1.976, 14.246], [5.472, 4.405, 12.314], [7.704, 9.027, 15.381], [1.803, 6.824, 13.646], [0.363, 0.853, 13.416], [5.078, 8.168, 20.036], [2.552, 3.213, 15.873], [7.631, 2.225, 15.616], [0.381, 3.19, 17.992], [5.564, 8.374, 10.775], [0.917, 4.175, 12.5], [2.826, 6.217, 16.718], [9.206, 3.857, 13.737]]}, "run_times": ["melt and quench of 2 cells with the learned potential PET-MAD, 64 runs (158 atoms): 2,548 to 8,130 s each on 4 vCPUs (AMD EPYC, Intel Xeon).", "r²SCAN relaxation, 119 runs (158 atoms): 164 to 1,508 s each on 16 vCPUs (AMD EPYC, Intel Xeon).", "HSE06 single point, 3 runs (158 atoms): 474 to 675 s each on 16 vCPUs (AMD EPYC)."]}